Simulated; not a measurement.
{"formula": "Sr3Ga3SbSi2O14", "space_group": "P321", "property": "point defect", "of": {"defect": "Sn on Ga's site"}, "method": {"name": "r²SCAN supercell at one k-point, searched from several starting structures in PBEsol, corrected for its size, and set against HSE06's band edges", "program": "VASP 6.6.1, with our DFT code for the band edges and the permittivity, and pydefect 0.10.1 for the correction"}, "notes": ["Charges from +1 to −1 were calculated, in a supercell of 69 atoms whose images lie 9.7 Å apart. There, at one mean-value k-point, away from Γ, VASP relaxed twelve defect structures with PBEsol, and then, with r²SCAN, the best at each charge that the defect held. A relaxation stops, often at its first step in the second functional, once it is predicted to gain under 4 meV more in the first or 8 meV in the second, and that gain is counted. One that runs out of steps may have up to 50 meV left. The size correction (after Kumagai and Oba) uses a static permittivity of 10.7 to 16.2 by axis.", "The remaining notes are on the crystal's structure and ground state.", "The gap in r²SCAN is typically 20 to 30% too narrow, by our tests."], "caution": "Some of these results are doubtful; see the notes after them.", "structure": {"cell": {"a": 8.286, "c": 5.091}, "sites": [["Sr", "3e", 0.4324, 0, 0], ["Ga", "3f", 0.7493, 0, 0.5], ["Sb", "1a", 0, 0, 0], ["Si", "2d", "1/3", "2/3", 0.4674], ["O", "2d", "1/3", "2/3", 0.7812], ["O", "6g", 0.094, 0.2223, 0.7711], ["O", "6g", 0.1681, 0.6952, 0.3348]], "relaxed_in": "r²SCAN", "starting_structure": "a calculated one from the Materials Cloud three-dimensional crystals database, as copied in the data set Massive Atomic Diversity"}, "values": {"host_band_gap_eV": 5.51, "stable_charges": null, "transition_levels": [{"charges": "+1/0", "above_valence_band_eV": null, "below_conduction_band_eV": null}, {"charges": "0/-1", "above_valence_band_eV": null, "below_conduction_band_eV": null}], "formation_energy_with_fermi_level_at_valence_band_top_eV": {"+1": -2.99, "0": null, "-1": 6.12}, "formation_energy_with_fermi_level_in_mid_gap_eV": -0.24, "growth_for_these_energies": {"favours_the_defect": "most", "chemical_potentials_from_elements_at_0_K_eV": {"Sn": -0.73, "Ga": -1.9}, "in_equilibrium_with": ["elemental Sb", "solid SnO₂ from the Materials Project", "solid SrSb₂O₄ (structure by analogy)", "solid SrSiO₃ from the Materials Project", "solid SrSnO₃ from the Materials Project"]}, "unpaired_electrons": {"+1": 0, "0": 1, "-1": 0}}, "ground_state": {"method": "r²SCAN", "program": "our DFT code", "energy_above_hull_meV_per_atom": 0, "magnetic_order": "none"}, "notes_on_the_results": {"notes": ["Aligned by the mean electrostatic potential, HSE06's valence-band top lies 0.83 eV below r²SCAN's, and its conduction-band bottom 0.33 eV above r²SCAN's, whose gap is 4.35 eV with the supercell's settings. These values leave out spin–orbit coupling, which hardly changes the ground state's gap. Unless it is said below, a deep level stays put while those edges move, so its depth changes by that edge's shift.", "The charges' crossing (+1/−1) lies 4.56 eV above the valence-band top.", "At a charge of +1, it has 6 O at 1.96 to 2.35 Å, where Ga had 4 O at 1.83 to 1.86 Å. At a charge of −1, it has 6 O at 1.97 to 2.32 Å, where Ga had 4 O at 1.83 to 1.86 Å, and one O atom has moved 1.0 Å off its site. At a charge of 0 the defect has the localised electron. 32% of its orbital is on one Sb, with 53% in all on five O nearby. The Sb's 6 bonds to O, of 1.95 to 2.05 Å, lengthen by between 0.03 and 0.33 Å.", "The following capture's numbers are only for information, and aren't settled, since the energy of one of its two charges isn't. At a charge of 0 the defect can capture a hole from the valence-band top, which frees 4.40 eV. The atoms then move, by 3.7 amu^½ Å in mass-weighted distance, and give 1.84 eV to phonons, so the emission peaks at 2.56 eV. Of that relaxation, 0.42 eV is the correction for the cell's size, mostly for the ions' polarisation beyond it. The motion and its forces are only those within the cell. By the forces that set off that motion, the phonons' mean energy is 55 meV, and so the Huang–Rhys factor is 34. That makes the band 0.75 eV wide at half its height in the cold, and 0.84 eV at 300 K. The two states' parabolas cross 0.89 eV up, which is the classical barrier to capture without light. Any error in HSE06's gap passes into these energies.", "At a charge of 0 the electron is loosely trapped. In our tests such ones came out up to 1.1 eV deeper than in HSE06, so that charge's energy and levels aren't settled.", "These numbers aren't settled, and are only for information. The charges that came out stable are +1, 0 and −1. With the Fermi level at the valence-band top, the formation energy came out at 1.41 eV at a charge of 0. A localised carrier's energy is from an orbital of the distorted cell without it, and moves with its band edge from r²SCAN to HSE06. Counted from the valence-band top, the runs put the level (+1/0) at 4.40 eV and the level (0/−1) at 4.71 eV.", "O₂ is taken as no richer than at 1000 K and 1 bar, and all else is at 0 K. With the Fermi level less than 2.99 eV above the valence-band top its energy is below zero, so it would form until it had pushed the Fermi level back.", "Only the nearest neighbours are listed, so longer bonds may be left out. HSE06 often makes so wide a gap too narrow, by a few tenths of an eV or, in the widest, by over 2 eV, so levels may lie further from one edge or both than is given, and one just inside the true gap may be missed. The edges' error also passes into the formation energies of charged states, and of those with a shallow or localised carrier."], "on_the_method": {"known_error": "Twenty donors' levels were 0.15 eV from measured ones on average, but the seven deeper than 0.1 eV were 0.4 off and the worst 1.4; formation energies were 0.5 eV off for Schottky and Frenkel pairs, nearly all in halides, and a like calculation of neutral oxygen vacancies was 0.8 eV off."}}, "run_times": {"this_property": ["Our DFT code, r²SCAN single point (23 atoms, 36 k-points): 17 s on 4 vCPUs (AMD EPYC).", "Our DFT code, HSE06 single point with band energies (23 atoms, 36 k-points, bands at 2 k-points): 90 s on 16 vCPUs (AMD EPYC).", "Our DFT code, r²SCAN single point with band energies (23 atoms, 72 k-points, bands at 4 k-points): 17 s on 4 vCPUs (AMD EPYC).", "Our DFT code, r²SCAN DFPT Γ-point phonons, permittivity and Born charges with their ground state (23 atoms, 36 k-points, further k-points of its own for the field's response): 61 s on 16 vCPUs (AMD EPYC).", "pydefect, finite-size charge corrections, 17 runs: 2 to 3 s each on 4 vCPUs, summing to 35 s.", "Its runs, timed or not, include those on the perfect crystal, and any on an element, but not those behind its hull of competing phases."]}}